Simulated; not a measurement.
{"formula": "Zr3TiSe8", "space_group": "R-3m", "property": "band gap", "method": {"name": "HSE06, without phonons or spin–orbit coupling, but for the values that name the coupling", "program": "dft"}, "notes": ["The change that spin–orbit coupling makes to the gap is from HSE06 made self-consistent with it.", "In our tests on 16 gaps under 4 eV, HSE06 with the coupling was 0.2 eV narrower than measured on average, and it can be 1 eV narrower in an ionic crystal."], "values": {"band_gap_eV": 0.59, "gap_type": "direct", "valence_top_at": "Γ", "conduction_bottom_at": "Γ", "least_direct_gap_eV": 0.59, "band_gap_with_spin_orbit_eV": 0.41, "least_direct_gap_with_spin_orbit_eV": 0.41}, "structure": {"cell": {"a": 7.473, "c": 18.978}, "sites": [["Zr", "9d", 0.5, 0, 0.5], ["Ti", "3b", 0, 0, 0.5], ["Se", "6c", 0, 0, 0.2503], ["Se", "18h", 0.1606, 0.8394, 0.5813]], "relaxed_in": "r²SCAN+rVV10", "starting_structure": "a calculated one from the Alexandria database"}, "ground_state": {"method": "r²SCAN+rVV10", "program": "dft", "energy_above_hull_meV_per_atom": 25, "band_gap_eV": 0.23, "magnetic_order": "none"}, "notes_on_the_results": {"notes": ["The remaining notes are on the crystal's structure and ground state.", "The crystal's relaxation began in space group C2/m with 12 atoms in the primitive cell, and ended within 0.03 Å of the higher symmetry of space group R-3m."], "on_the_method": {"known_error": "In our tests on 27 semiconductors to which it gave under 1 eV, HSE06 missed the measured gap by 0.2 eV on average."}}, "run_times": {"this_property": ["HSE06 single point with band energies, 6 runs (12 atoms): from 23 s (16 k-points, bands at 3 k-points) to 50 s (48 k-points, bands at 5 k-points) on 16 vCPUs (AMD EPYC), summing to 3.8 min.", "HSE06 single point, 3 runs (12 atoms): from 45 s (16 k-points) to 1.8 min (48 k-points) on 16 vCPUs (AMD EPYC), summing to 3.9 min.", "r²SCAN+SOC single point with band energies (12 atoms, 48 k-points, with a search for the band edges over many further k-points): 15 s on 16 vCPUs (AMD EPYC).", "HSE06+SOC single point (12 atoms, 48 k-points): 2.4 min on 32 vCPUs (AMD EPYC).", "HSE06+SOC single point with band energies (12 atoms, 48 k-points, bands at 6 k-points): 4.7 min on 32 vCPUs (AMD EPYC).", "r²SCAN single point, 2 runs (12 atoms): 11 s (3×3×3 k-mesh) and 26 s (5×5×5 k-mesh) on 4 vCPUs (AMD EPYC).", "r²SCAN single point with band energies (12 atoms, 72 k-points, bands at 134 k-points): 16 s on 16 vCPUs (AMD EPYC).", "r²SCAN single point with band energies (12 atoms, 72 k-points, bands at 5 k-points): 16 s on 4 vCPUs (AMD EPYC).", "Together these used 6.0 vCPU-hours."]}}